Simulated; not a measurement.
{"formula": "BiZrIrO6", "space_group": "P-31c", "property": "magnetic moments under pressure", "method": {"name": "r²SCAN, from cells of slightly less and more volume with the shape and atoms relaxed, at 0 K", "program": "dft", "known_error": "In our tests of r²SCAN on three strongly magnetic metals, the net moment's fall with pressure was within 12% of the measured one in two of them, but three times too small in YFe₂, and in 29 crystals whose d ln m/d ln V was 1 or more, another meta-GGA found no magnetic order in half, and typically differed by a factor of two in the rest."}, "notes": ["The values leave out spin–orbit coupling.", "The remaining notes are on the crystal's structure and ground state.", "Without a U, r²SCAN can turn an insulating oxide or halide with moments into a metal.", "The magnetic orders were compared without spin–orbit coupling, which is strong on Ir, and can change which is lowest.", "r²SCAN can give a metal moments that are too large, or that the real one lacks, and can choose the wrong order."], "caution": "The crystal's structure or ground state is in some doubt; see the notes after the results.", "values": {"log_moment_slope_with_log_volume": 0.11, "hydrostatic_bulk_modulus_GPa": 134}, "structure": {"cell": {"a": 5.328, "c": 9.907}, "sites": [["Bi", "2b", 0, 0, 0], ["Zr", "2c", "1/3", "2/3", 0.25], ["Ir", "2d", "2/3", "1/3", 0.25], ["O", "12i", 0.0178, 0.3692, 0.6386]], "relaxed_in": "r²SCAN", "starting_structure": "a calculated one from the Alexandria database"}, "ground_state": {"method": "r²SCAN", "program": "dft", "energy_above_hull_meV_per_atom": 114, "magnetic_order": "ferromagnetic"}, "notes_on_the_results": {"notes": ["With 2% less and more volume (steps of 0.02 in ln V), and the shape and atoms relaxed, in the same magnetic order, the pressure changes by +2.78 and −2.58 GPa, which is a bulk modulus of 134 GPa. Each 1% of volume changes a by 0.18% and c by 0.64%.", "The integral of the spin density's size, which is 0.23 μB per atom, changes by −0.22% when squeezed and by +0.23% when stretched, so d ln m/d ln V is 0.11. The net moment doesn't change.", "The remaining notes are on the crystal's structure and ground state.", "The Ir ions lie on a symmetry axis and, by a rough count from the net moment, may have their d level partly filled. Uniform strains that split it led to no clearly lower state, but no run started from a Jahn–Teller distortion that alternates from ion to ion. So r²SCAN could have missed a gap that needs such a distortion, or an order of the orbitals or charges.", "Spin–orbit coupling takes the ground state's density of states at the Fermi level from 0.27 to 0.18 per eV per atom."]}, "run_times": {"this_property": ["r²SCAN relaxation in a fixed cell, 5 runs (18 atoms, 500 k-points, spin-polarised): from 12 s (1 step) to 74 s (4 steps) on 16 vCPUs, summing to 3.1 min."]}}